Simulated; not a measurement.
{"formula": "Sr4Ta2O9", "space_group": "P6_3/m", "property": "Bader charges", "method": {"name": "r²SCAN, with Bader's analysis of the density", "program": "our DFT code", "known_error": "In our tests on over 100 crystals, our DFT code's and VASP's mean charges of an element differed by 0.01 e in the median, and by about 0.3 e at most, in perchlorates, where our DFT code's match a calculation with all the electrons."}, "notes": ["Sites are numbered by element in the order of the structure's list, and are given only where an element's atoms differ by 0.05 e or more.", "A Bader charge is not an oxidation state: in a salt it's usually smaller, and in an alloy it also counts how the atoms share the space.", "Our own script averages the atoms' charges, and gives any maximum of the density on a bond between two like atoms of a non-metal or metalloid to those atoms.", "The values leave out spin–orbit coupling.", "The remaining notes are on the crystal's structure and ground state.", "In a wide-gap oxide of Ti, V, Nb, Ta, Mo or W, the gap in r²SCAN is typically 0 to 15% below the measured edge of absorption, by our tests."], "values": {"mean_charges_e": {"Sr": 1.63, "Ta": 2.91, "O": -1.37}, "charges_of_unlike_sites_e": {"O1": -1.43, "O2": -1.35}, "mean_basin_volumes_Å3": {"Sr": 17.6, "Ta": 9.4, "O": 16.3}}, "structure": {"cell": {"a": 5.885, "c": 15.69}, "sites": [["Sr", "2a", 0, 0, 0.25], ["Sr", "2b", 0, 0, 0], ["Sr", "4f", "1/3", "2/3", 0.1375], ["Ta", "4f", "1/3", "2/3", 0.6548], ["O", "6h", 0.4495, 0.04, 0.25], ["O", "12i", 0.0823, 0.3506, 0.6029]], "relaxed_in": "r²SCAN", "starting_structure": "a calculated one from the Alexandria database"}, "ground_state": {"method": "r²SCAN", "program": "our DFT code", "energy_above_hull_meV_per_atom": 7, "magnetic_order": "none"}, "notes_on_the_results": {"notes": ["The remaining notes are on the crystal's structure and ground state.", "The crystal lies 7 meV per atom above another structure of this formula, one from Alexandria in space group P2_1/c."]}, "run_times": {"this_property": ["Our DFT code, r²SCAN single point with Bader charges (30 atoms, 147 k-points): 16 s on 16 vCPUs (AMD EPYC)."]}}